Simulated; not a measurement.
{"formula": "ScGeNbO6", "space_group": "P4_2nm", "property": "lattice thermal conductivity", "of": {"temperature_K": 300}, "method": {"name": "the phonons' Boltzmann equation with three-phonon, four-phonon and isotope scattering, and wave-like tunnelling between branches, on forces from r²SCAN", "program": "The DFT code, phono3py 4.13 and FourPhonon 1.3, with our own scripts for the force constants", "known_error": "In our test of r²SCAN near 300 K on 44 crystals that are bonded in three dimensions, it lay typically 13% above single crystals' measured values and 50% above polycrystals', and one in ten was off by a factor of 2."}, "notes": ["The crystal is taken as perfectly ordered, and any mixing of its elements on one kind of site, as in a solid solution, would usually lower the conductivity, and greatly if their masses differ widely.", "The conductivity is a mean over directions, for the perfect lattice as it is at 0 K, whether or not that survives to this temperature.", "The force constants were fitted to the forces in 78 randomly displaced supercells, with Born charges found by perturbation theory with r²SCAN.", "The strongest bonds set the cubic forces' share, which says little of a loosely held atom.", "The carriers' medians are weighted by the heat that each mode carries, and that of the free path needn't be the product of the other two. These medians follow whichever modes still carry the heat, so more scattering can raise them.", "Branches are counted from the lowest at each wavevector.", "The phonons' mesh has 405 wavevectors, and a listed mode's share of the heat is that of all its equivalent wavevectors together. The modes nearest Γ also stand for the longer waves that the mesh misses, so their shares, and those of the lowest frequencies, depend on the mesh.", "Tunnelling between branches is in the conductivity, and is left out of the shares of the heat and of the medians.", "An element's sites are numbered in the order in which the structure lists them.", "Wavevectors q are in the reciprocal axes of the conventional cell.", "The remaining notes are on the crystal's structure and ground state.", "The gap in r²SCAN is typically 20 to 30% too narrow, by our tests."], "structure": {"cell": {"a": 4.654, "c": 9.133}, "sites": [["Sc", "2a", 0, 0, 0], ["Ge", "2a", 0, 0, 0.3301], ["Nb", "2a", 0, 0, 0.6676], ["O", "4c", 0.1835, 0.1835, 0.4888], ["O", "4c", 0.1957, 0.1957, 0.1779], ["O", "4c", 0.2078, 0.2078, 0.8186]], "relaxed_in": "r²SCAN", "starting_structure": "a calculated one from the Alexandria database"}, "values": {"conductivity_W_per_m_K": 9.3, "conductivity_by_axis_W_per_m_K": {"a": 9.6, "b": 9.6, "c": 8.7}, "isotopically_pure_conductivity_W_per_m_K": 9.3, "conductivity_in_100_nm_grains_W_per_m_K": 6.5, "conductivity_by_axis_within_one_100_nm_grain_W_per_m_K": {"a": 6.9, "b": 6.9, "c": 5.8}, "frequency_below_which_heat_is_carried_in_100_nm_grains_cm-1": {"50%": 115, "90%": 284}, "percent_of_heat_by_the_lowest_three_branches_in_100_nm_grains": 50, "lattice_thermal_diffusivity_mm2_per_s": 3.3, "isochoric_heat_capacity_MJ_per_m3_K": 2.78, "heat_carriers": {"median_free_path_nm": 24, "median_speed_km_per_s": 4.0, "median_lifetime_ps": 5.2, "percent_of_heat_capacity_that_carries_half_the_heat": 1.1}, "frequency_below_which_heat_is_carried_cm-1": {"50%": 93, "90%": 241}, "percent_of_heat_by_frequency_cm-1": {"0 to 50": 23, "50 to 100": 33, "100 to 150": 20, "150 to 200": 10, "200 to 250": 5, "250 to 300": 3, "300 to 350": 3, "over 350": 3}, "percent_of_heat_by_branch": {"1": 29, "2": 18, "3": 16, "4": 4, "5": 6, "6": 2, "7 to 54": 24}, "modes_that_carry_the_most_heat": [{"branch": 1, "at": "q = (1/9, 0, 0)", "equivalent_wavevectors": 4, "frequency_cm-1": 35, "speed_km_per_s": 4.2, "lifetime_ps": 71, "percent_of_heat": 5.9}, {"branch": 3, "at": "q = (0, 0, 1/5)", "equivalent_wavevectors": 2, "frequency_cm-1": 70, "speed_km_per_s": 9.5, "lifetime_ps": 28, "percent_of_heat": 5.2}, {"branch": 3, "at": "q = (1/9, 0, 0)", "equivalent_wavevectors": 4, "frequency_cm-1": 58, "speed_km_per_s": 7.2, "lifetime_ps": 15, "percent_of_heat": 3.6}, {"branch": 1, "at": "q = (1/9, 0, 1/5)", "equivalent_wavevectors": 8, "frequency_cm-1": 48, "speed_km_per_s": 4.3, "lifetime_ps": 25, "percent_of_heat": 3.5}, {"branch": 1, "at": "q = (1/9, 1/9, 0)", "equivalent_wavevectors": 4, "frequency_cm-1": 35, "speed_km_per_s": 3.0, "lifetime_ps": 84, "percent_of_heat": 3.0}, {"branch": 1, "at": "q = (1/9, 1/9, 1/5)", "equivalent_wavevectors": 8, "frequency_cm-1": 46, "speed_km_per_s": 3.4, "lifetime_ps": 31, "percent_of_heat": 2.4}, {"branch": 1, "at": "q = (2/9, 1/9, 1/5)", "equivalent_wavevectors": 16, "frequency_cm-1": 72, "speed_km_per_s": 4.4, "lifetime_ps": 11, "percent_of_heat": 2.4}, {"branch": 2, "at": "q = (1/9, 1/9, 0)", "equivalent_wavevectors": 4, "frequency_cm-1": 48, "speed_km_per_s": 4.0, "lifetime_ps": 36, "percent_of_heat": 2.3}], "heat_capacity_weighted_anharmonic_linewidth_percent_of_frequency": 2.3, "cubic_forces_at_classical_thermal_displacements_percent_of_harmonic": 13, "four_phonon_percent_of_heat_carrying_phonons_scattering": 4, "tunnelling_percent_of_conductivity": 8}, "ground_state": {"method": "r²SCAN", "program": "dft", "energy_above_hull_meV_per_atom": 64, "magnetic_order": "none"}, "notes_on_the_results": {"notes": ["The conductivity would be 4% higher without four-phonon scattering, and 1% higher in the relaxation-time approximation.", "Our own correction for the longest sound waves, which phono3py's mesh samples poorly, gives 13% of the conductivity.", "The grains' walls are taken to scatter every phonon. The conductivity in grains includes 0.78 W/(m K) of tunnelling, which was calculated again with the walls' scattering added to the modes' widths. The values by axis within one grain include tunnelling.", "Tunnelling isn't calculated again for the mean values without four-phonon scattering and with one isotope of each element, but is held at 0.77 W/(m K).", "By the fitted force constants, the lowest optical mode at Γ is 87 cm⁻¹, moving the atoms mostly perpendicular to c, with 61% of its kinetic energy on Nb, 18% on Ge and 16% on Sc; and the lowest mode of the waves that double the cell, at M, is 60 cm⁻¹, moving the atoms mostly perpendicular to c, with 46% of its kinetic energy on Nb, 29% on Sc and 23% on O (10% on O3). A mode can be low because its atoms are heavy, so these shares needn't show which atom is held most loosely.", "A separate calculation of its harmonic spectrum, by frozen waves, found no imaginary mode at its own wavevectors."]}, "run_times": {"this_property": ["Drawing of randomly displaced supercells: 3 s on 4 vCPUs (AMD EPYC).", "r²SCAN single point, 22 runs: from 21 s (54 atoms, 6 k-points) to 32 s (54 atoms, 2×2×2 k-mesh) on 4 vCPUs (Intel Xeon), summing to 9.8 min.", "r²SCAN single point, 60 runs: from 7 s (72 atoms, 6 k-points) to 21 s (90 atoms, 2×2×2 k-mesh) on 16 vCPUs (AMD EPYC), summing to 13 min.", "r²SCAN DFPT permittivity and Born charges with their ground state (18 atoms, 64 k-points, further k-points of its own for the field's response): 9 s on 16 vCPUs (AMD EPYC).", "phono3py and FourPhonon, phonon Boltzmann transport with three-phonon scattering and randomly sampled four-phonon processes, after a fit of force constants to given forces (18 atoms, 405 three-phonon q-points): 2.9 min on 16 vCPUs (AMD EPYC).", "Together these used 4.8 vCPU-hours."]}}